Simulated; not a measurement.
{"material": "HfO2 with Y on 12.5% of the cation sites and F on 6.25% of the anion sites, stress-free", "series": ["Fluorite oxides with 4 Y on cation sites and 4 F on anion sites, in a cell of 32 formula units, stress-free: the host changes", "HfO2 with 4 X on cation sites and 4 F on anion sites, in a cell of 32 formula units, stress-free: the element X changes", "HfO2 with n Y on cation sites and n F on anion sites, in a cell of 32 formula units, stress-free: the number n changes"], "method": "Plane-wave PAW DFT in our DFT code, with static nuclei, in a neutral periodic cell of 32 formula units, Hf28Y4O60F4. Structures were searched with the learned potential PET-MAD, which also proposed the steps, and relaxed on r²SCAN+rVV10's forces at the k-point (¼, ¼, ¼). Values in r²SCAN, PBEsol and LDA are each relaxed again in that functional, on its own lattice, and HSE06's are single points on the r²SCAN+rVV10 structures. Energies, gaps and charges are taken on four k-points that include Γ, after a search for lower electronic states, which also tries spin in the main method, and in the others if the gap is narrow. A gap is between the last filled and the first empty level there, a defect's included. The smooth cutoff is centred at 570 eV, or 510 eV in HSE06. The cell's edges are free and its angles held. The polar phase's long axis is a, its polar and spacer layers alternate along b, and its polar axis is c. Space groups are those of the pure oxides. The starting state was tested for a plateau by relaxing its atoms further, towards 0.001 eV/Å, and then its cell if they moved, and any fall of over 0.5 meV per formula unit was kept. The reversed states and any minimum on a route weren't tested so. The cations are in one fixed quasi-random arrangement. Coordinations are Hoppe's effective ones, with their weighted bond lengths. The dopants' and vacancies' sites aren't searched again in the reversed state, so it can differ in energy. Uniform reversal is a climbing elastic band on which the rows of anions along c are held in step, as is the ions' net shift along a and b. The atoms are otherwise free. A barrier is its top over the starting state. That top wasn't tested for a second unstable direction, so a lower way may lie beside it. The polarisation is half the charge that a reversal moves along c, by Berry phases. Those phases, and the images' and the reversed state's energies, are at (¼, ¼, ¼). The steepest slope is the field along c at which the band's own path would run downhill throughout. Nothing is relaxed in a field, so it only estimates the intrinsic coercive field. Real films switch by nuclei and moving walls, at lower fields. The free path holds no atoms, and its barrier depends on the cell's size. It was searched with PET-MAD, on which its way between the saddles rests. The other methods have only the saddle that is highest in the main one.", "known_errors": ["The checks against measurements give mean differences, for r²SCAN+rVV10 unless another method is named. Our marks were set beforehand. A value's is in brackets, and changes between compositions or stresses have to be within 50% of their size, with 80% going the right way.", "The polarisation by the tetragonal route, against spontaneous ones inferred from Y-doped HfO2 films: 12% off on 3 values (mark 20%). This met our marks.", "That polarisation, against √3 times the remanent one of (111) HfO2 films with Ce, Y or Zr: 2.1 times as large on 5 values (mark 20%); the changes are 46% off; 2 of 2 go the right way. This missed our marks. A remanent value counts only the part of a film that is polar and switches.", "The steepest slope of a uniform reversal's energy against its polarisation, on the route where it's least, against the coercive fields along c of (111) HfO2 films with Ce, Y or Zr: 7.7 times as large on 5 values (mark 50%). This missed our marks. Films switch by nuclei and moving walls.", "Barriers have no measured values. Other dopants weren't checked, nor the effects of vacancies or strain.", "VASP's r²SCAN+rVV10 differs by 4% on 22 barriers (of 74 meV per formula unit on average).", "In undoped crystals, on 24 barriers (of 106 meV per formula unit on average), the differences from the RPA are 5% for r²SCAN+rVV10, 7% for r²SCAN, 5% for PBEsol, 9% for LDA and 12% for HSE06.", "The free path is searched twice, the second time harder, and the lower sound one is kept. ", "Our DFT code warns that the Berry phases' mesh is coarse, but 2×2×4 k-points changed 15 polarisations by 0.3% at most.", "Another quasi-random arrangement of the dopants changed 48 uniform barriers by 11% on average, and 37 meV per formula unit at most."], "starting_state": {"r²SCAN+rVV10": {"a_b_c_A": [5.258, 5.064, 5.1], "volume_per_cation_site_A3": 33.96, "by_element": {"Y": {"coordination": 6.8, "bond_A": 2.265, "bader_charge_e": 2.26}, "Hf": {"coordination": 6.7, "bond_A": 2.132, "bader_charge_e": 2.73}, "O": {"coordination": 3.4, "bond_A": 2.138, "bader_charge_e": -1.37}, "F": {"coordination": 2.9, "bond_A": 2.221, "bader_charge_e": -0.82}}, "mean_anion_shifts_from_fluorite_A": {"tetragonal_along_a": 0.338, "polar_along_c": 0.28, "antipolar_along_c": 0.284}}, "gap_eV": {"r²SCAN+rVV10": 4.9, "HSE06": 6.07}}, "uniform_reversal": {"by the tetragonal structure": {"motion": "The threefold oxygens go back through their fluorite sites, and the same layers end polar.", "barrier_meV_per_formula_unit": {"r²SCAN+rVV10": 84.2, "r²SCAN": 84.2, "PBEsol": 78.0, "LDA": 75.0, "HSE06": 79.9}, "polarisation_uC_per_cm2": {"r²SCAN+rVV10": 47.9, "r²SCAN": 46.5, "PBEsol": 48.2, "LDA": 50.2}, "steepest_slope_as_a_field_there_and_back_MV_per_cm": {"r²SCAN+rVV10": [17.9, 14.9], "r²SCAN": [17.8, 14.5], "PBEsol": [17.2, 14.4], "LDA": [16.2, 13.7]}, "reversed_state's_energy_meV_per_formula_unit": {"r²SCAN+rVV10": 27.7, "r²SCAN": 26.2, "PBEsol": 25.8, "LDA": 28.3}, "r²SCAN+rVV10": {"band": "It began as a straight one by the undistorted tetragonal structure, since a band by way of the relaxed tetragonal minimum was higher.", "anions'_mean_travel_against_the_cations_A": 0.555, "effective_charge_of_an_anion_over_that_travel_e": -1.83, "images": {"charge_switched_uC_per_cm2": [0.0, 6.1, 12.0, 18.7, 27.7, 37.6, 49.4, 59.1, 67.5, 76.4, 83.7, 89.8, 95.7], "energy_meV_per_formula_unit": [0.0, 8.4, 28.5, 53.2, 75.8, 84.1, 83.5, 83.1, 82.3, 73.1, 53.9, 35.5, 27.7], "largest_force_left_eV_per_A": 0.05}}, "top": {"r²SCAN+rVV10": {"a_b_c_A": [5.221, 5.1, 5.091], "volume_per_cation_site_A3": 33.89, "by_element": {"Y": {"coordination": 7.3, "bond_A": 2.282, "bader_charge_e": 2.26}, "Hf": {"coordination": 6.5, "bond_A": 2.131, "bader_charge_e": 2.74}, "O": {"coordination": 3.3, "bond_A": 2.143, "bader_charge_e": -1.37}, "F": {"coordination": 2.7, "bond_A": 2.203, "bader_charge_e": -0.82}}, "mean_anion_shifts_from_fluorite_A": {"tetragonal_along_a": 0.266, "polar_along_c": 0.056, "antipolar_along_c": 0.049}}, "gap_eV": {"r²SCAN+rVV10": 5.11, "HSE06": 6.28}}}, "with the layers changing roles": {"motion": "The spacer layers turn polar as the polar ones turn into spacers. Halfway is the Pbcn structure, or the tetragonal one where the antipolar shift vanishes.", "barrier_meV_per_formula_unit": {"r²SCAN+rVV10": 116.2, "r²SCAN": 91.0, "PBEsol": 111.0, "LDA": 156.0, "HSE06": 81.0}, "HSE06_along_the_band": {"about": "The r²SCAN+rVV10 top is image 9, where the start is 0. HSE06 was run on each inner image whose r²SCAN+rVV10 energy over the start is positive and exceeds 80% of HSE06's at that top, and its highest counts as its top. Its own path wasn't relaxed.", "energy_by_image_meV_per_formula_unit": {"2": 42.3, "3": 64.3, "4": 60.4, "5": 45.6, "6": 31.3, "7": 44.2, "8": 61.3, "9": 73.4, "10": 81.0, "11": 71.3, "the band's end": 69.4}}, "another_way": "In r²SCAN+rVV10 this band keeps an antipolar shift halfway, as the Pbcn structure does. A second band to the same state, begun by the tetragonal structure, has a barrier of 105.9 meV per formula unit. So this route's other values aren't for the lowest way to that state.", "polarisation_uC_per_cm2": {"r²SCAN+rVV10": 48.9, "r²SCAN": 47.2, "PBEsol": 49.2, "LDA": 51.5}, "steepest_slope_as_a_field_there_and_back_MV_per_cm": {"r²SCAN+rVV10": [20.5, 9.5], "r²SCAN": [17.0, 13.6], "PBEsol": [19.1, 8.7], "LDA": [24.4, 12.4]}, "reversed_state's_energy_meV_per_formula_unit": {"r²SCAN+rVV10": 68.9, "r²SCAN": 67.7, "PBEsol": 69.6, "LDA": 72.6}, "antipolar_shift_near_halfway_A": {"r²SCAN+rVV10": 0.39, "r²SCAN": 0.4, "PBEsol": 0.39, "LDA": 0.38}, "r²SCAN+rVV10": {"anions'_mean_travel_against_the_cations_A": 0.551, "effective_charge_of_an_anion_over_that_travel_e": -1.88, "images": {"charge_switched_uC_per_cm2": [0.0, 9.4, 20.1, 30.6, 40.1, 45.4, 48.9, 53.1, 57.7, 62.7, 76.1, 88.5, 97.8], "energy_meV_per_formula_unit": [0.0, 18.0, 62.6, 99.1, 110.7, 106.4, 101.4, 105.7, 113.2, 116.2, 104.5, 80.3, 68.9], "largest_force_left_eV_per_A": 0.05}}, "top": {"r²SCAN+rVV10": {"a_b_c_A": [5.535, 5.049, 5.159], "volume_per_cation_site_A3": 36.05, "by_element": {"Y": {"coordination": 6.3, "bond_A": 2.251, "bader_charge_e": 2.26}, "Hf": {"coordination": 5.8, "bond_A": 2.086, "bader_charge_e": 2.73}, "O": {"coordination": 2.9, "bond_A": 2.096, "bader_charge_e": -1.37}, "F": {"coordination": 2.7, "bond_A": 2.199, "bader_charge_e": -0.82}}, "mean_anion_shifts_from_fluorite_A": {"tetragonal_along_a": 0.477, "polar_along_c": -0.083, "antipolar_along_c": 0.319}}, "gap_eV": {"r²SCAN+rVV10": 5.34, "HSE06": 6.51}}}, "across the cation planes": {"motion": "The threefold oxygens go on through a plane of cations, by the Pbcm structure. That moves charge the opposite way to the other two routes.", "barrier_meV_per_formula_unit": {"r²SCAN+rVV10": 153.7, "r²SCAN": 163.8, "PBEsol": 154.4, "LDA": 153.7, "HSE06": 179.5}, "polarisation_uC_per_cm2": {"r²SCAN+rVV10": 63.7, "r²SCAN": 64.5, "PBEsol": 63.5, "LDA": 63.6}, "steepest_slope_as_a_field_there_and_back_MV_per_cm": {"r²SCAN+rVV10": [18.1, 17.0], "r²SCAN": [18.7, 17.9], "PBEsol": [19.2, 18.0], "LDA": [20.4, 19.4]}, "reversed_state's_energy_meV_per_formula_unit": {"r²SCAN+rVV10": 10.5, "r²SCAN": 10.2, "PBEsol": 9.6, "LDA": 10.3}, "r²SCAN+rVV10": {"anions'_mean_travel_against_the_cations_A": 0.713, "effective_charge_of_an_anion_over_that_travel_e": -1.89, "images": {"charge_switched_uC_per_cm2": [0.0, 7.5, 16.7, 28.5, 43.2, 61.1, 81.4, 97.5, 110.3, 119.9, 127.5], "energy_meV_per_formula_unit": [0.0, 9.7, 38.4, 83.0, 131.7, 153.5, 136.2, 94.1, 48.6, 19.6, 10.5], "largest_force_left_eV_per_A": 0.07}}, "top": {"r²SCAN+rVV10": {"a_b_c_A": [5.283, 4.999, 5.046], "volume_per_cation_site_A3": 33.32, "by_element": {"Y": {"coordination": 6.6, "bond_A": 2.262, "bader_charge_e": 2.25}, "Hf": {"coordination": 6.1, "bond_A": 2.113, "bader_charge_e": 2.72}, "O": {"coordination": 3.1, "bond_A": 2.113, "bader_charge_e": -1.36}, "F": {"coordination": 2.3, "bond_A": 2.182, "bader_charge_e": -0.82}}, "mean_anion_shifts_from_fluorite_A": {"tetragonal_along_a": 0.372, "polar_along_c": 0.614, "antipolar_along_c": 0.616}}, "gap_eV": {"r²SCAN+rVV10": 4.69, "HSE06": 5.78}}}}, "easiest_uniform_route": {"r²SCAN+rVV10": "by the tetragonal structure", "r²SCAN": "by the tetragonal structure", "PBEsol": "by the tetragonal structure", "LDA": "by the tetragonal structure", "HSE06": "by the tetragonal structure or with the layers changing roles (within 2 meV)", "note": "r²SCAN+rVV10 counts the second band with the layers changing roles. The other methods have only the first bands."}, "lowest_free_path_found": {"search": "PET-MAD relaxed 14 paths, towards 3 reversed states. The one that was kept, by its r²SCAN+rVV10 top, began as the route across the cation planes, taken by single rows of oxygen. It has 3 high summits in PET-MAD, of which r²SCAN+rVV10 refined 2. No path began from the second, lower band with the layers changing roles, which might have led to a lower one.", "barrier_meV_per_formula_unit": {"r²SCAN+rVV10": 58.4, "r²SCAN": 61.5, "PBEsol": 57.3, "LDA": 58.1, "HSE06": 65.7}, "PET-MAD": {"deepest_well_on_the_way_under_both_polar_states_meV_per_formula_unit": 10}, "r²SCAN+rVV10": {"barrier_eV_per_cell": 1.87, "barrier_over_the_lowest_uniform_one": 0.69, "rows_of_oxygen_at_the_top": {"under a fifth of the way": 0, "on their way": 2, "over four fifths of the way": 6}}, "top": {"r²SCAN+rVV10": {"a_b_c_A": [5.257, 5.042, 5.098], "volume_per_cation_site_A3": 33.78, "by_element": {"Y": {"coordination": 6.8, "bond_A": 2.26, "bader_charge_e": 2.25}, "Hf": {"coordination": 6.6, "bond_A": 2.129, "bader_charge_e": 2.73}, "O": {"coordination": 3.3, "bond_A": 2.133, "bader_charge_e": -1.37}, "F": {"coordination": 2.8, "bond_A": 2.226, "bader_charge_e": -0.82}}, "mean_anion_shifts_from_fluorite_A": {"tetragonal_along_a": 0.315, "polar_along_c": 0.868, "antipolar_along_c": 0.861}}, "gap_eV": {"r²SCAN+rVV10": 4.86, "HSE06": 6.02}}}, "changes": {"from": "HfO2, stress-free", "the barrier to uniform reversal by the tetragonal structure, in meV per formula unit": {"r²SCAN+rVV10": -1.4, "r²SCAN": -0.4, "PBEsol": -1.8, "LDA": -3.9, "HSE06": -0.3, "methods_agree_on_the_sign": "too close to tell"}, "the barrier to uniform reversal with the layers changing roles, in meV per formula unit": {"r²SCAN+rVV10": 23.4, "r²SCAN": 25.5, "PBEsol": 20.7, "LDA": 21.4, "HSE06": 29.0, "methods_agree_on_the_sign": "yes"}, "the barrier to uniform reversal across the cation planes, in meV per formula unit": {"r²SCAN+rVV10": -14.0, "r²SCAN": -18.2, "PBEsol": -16.1, "LDA": -12.5, "HSE06": -20.6, "methods_agree_on_the_sign": "yes"}, "the barrier on the lowest free path found, in meV per formula unit": {"r²SCAN+rVV10": -2.5, "r²SCAN": -3.9, "PBEsol": -2.7, "LDA": -1.6, "methods_agree_on_the_sign": "too close to tell"}, "the polarisation that reverses by the tetragonal structure, in μC/cm²": {"r²SCAN+rVV10": -6.0, "r²SCAN": -5.7, "PBEsol": -6.2, "LDA": -6.7, "methods_agree_on_the_sign": "yes"}, "the polarisation that reverses across the cation planes, in μC/cm²": {"r²SCAN+rVV10": -4.5, "r²SCAN": -4.8, "PBEsol": -4.2, "LDA": -3.8, "methods_agree_on_the_sign": "yes"}}, "r²SCAN+rVV10_structure_at_the_top_by_the_tetragonal_structure": {"cell_A": [[10.443, 0.0, 0.0], [0.0, 10.2, 0.0], [0.0, 0.0, 10.182]], "fractional_positions": {"Y": "0.9958 0.9967 0.0224; 0.2387 0.4978 0.2768; 0.4983 0.5039 0.5162; 0.5014 0.7547 0.7732", "Hf": "0.0024 0.9904 0.5188; 0.9998 0.2394 0.2780; 0.9990 0.2447 0.7599; 0.0128 0.5034 0.0063; 0.9977 0.4914 0.5190; 0.9933 0.7412 0.2632; 0.9955 0.7393 0.7546; 0.2450 0.9957 0.2754; 0.2539 0.0215 0.7689; 0.2374 0.2418 0.0159; 0.2584 0.2477 0.5129; 0.2536 0.5081 0.7661; 0.2553 0.7436 0.0330; 0.2489 0.7355 0.5127; 0.4990 0.0125 0.0171; 0.5130 0.0085 0.5085; 0.5037 0.2545 0.2669; 0.4998 0.2580 0.7688; 0.5056 0.5165 0.0105; 0.4992 0.7609 0.2663; 0.7447 0.0101 0.2554; 0.7438 0.9959 0.7555; 0.7575 0.2371 0.9972; 0.7542 0.2517 0.5109; 0.7315 0.5182 0.2681; 0.7433 0.5010 0.7569; 0.7658 0.7416 0.0027; 0.7500 0.7513 0.5097", "O": "0.1491 0.1203 0.1466; 0.1024 0.1141 0.3913; 0.1521 0.1309 0.6383; 0.1127 0.1306 0.8859; 0.0796 0.3655 0.1451; 0.1366 0.3630 0.4092; 0.0970 0.3841 0.6591; 0.1636 0.3925 0.9078; 0.1400 0.6198 0.1336; 0.0972 0.6254 0.3973; 0.1390 0.6243 0.6399; 0.1097 0.6386 0.8884; 0.1052 0.8623 0.1521; 0.1560 0.8758 0.4054; 0.0982 0.8821 0.6595; 0.3967 0.1422 0.1334; 0.3556 0.1184 0.3909; 0.4029 0.1116 0.6462; 0.3520 0.1459 0.8857; 0.3891 0.3627 0.3899; 0.3469 0.3622 0.6535; 0.4138 0.3876 0.8940; 0.3984 0.6353 0.1374; 0.3542 0.6347 0.3872; 0.3782 0.6272 0.6442; 0.3550 0.6299 0.8984; 0.3488 0.8771 0.1542; 0.4068 0.8726 0.4103; 0.3924 0.8983 0.8980; 0.6466 0.1481 0.1409; 0.6063 0.1335 0.3875; 0.6534 0.1294 0.6370; 0.6034 0.1296 0.8900; 0.5730 0.4081 0.1618; 0.6515 0.3773 0.3928; 0.6074 0.3757 0.6526; 0.6602 0.3781 0.9002; 0.6472 0.6517 0.1433; 0.6073 0.6382 0.3858; 0.6497 0.6306 0.6409; 0.6212 0.6244 0.8953; 0.5884 0.9066 0.1567; 0.6586 0.8868 0.3927; 0.6005 0.8866 0.6379; 0.6573 0.8806 0.9004; 0.8881 0.1366 0.1451; 0.8524 0.1163 0.3943; 0.9030 0.1190 0.6394; 0.8512 0.1086 0.8830; 0.8964 0.3679 0.3916; 0.8534 0.3682 0.6461; 0.9161 0.3479 0.9116; 0.8942 0.6132 0.1408; 0.8491 0.6190 0.3923; 0.8920 0.6174 0.6385; 0.8634 0.6001 0.8900; 0.8434 0.8692 0.1488; 0.9089 0.8603 0.4008; 0.8492 0.8684 0.6439; 0.9073 0.8464 0.8953", "F": "0.1603 0.8845 0.9013; 0.3367 0.3770 0.1327; 0.3364 0.8713 0.6515; 0.8162 0.3761 0.1430"}}, "run_times": ["tighter r²SCAN+rVV10 relaxations of the phases in our DFT code, 15 runs (96 atoms): 62 to 293 s each on 8 vCPUs (AMD EPYC, Intel Xeon).", "one route's r²SCAN+rVV10 relaxations and elastic bands in our DFT code, with starts and steps from PET-MAD, 5 runs (96 atoms): 545 to 2,368 s each on 8 vCPUs (AMD EPYC, Intel Xeon).", "a search for paths with PET-MAD, and its r²SCAN+rVV10 saddles in our DFT code, 2 runs (96 atoms): 1,568 to 1,802 s each on 16 vCPUs (AMD EPYC, Intel Xeon).", "r²SCAN+rVV10 single points in our DFT code, with a search for lower electronic states and Bader charges (96 atoms): 2,198 s on 8 vCPUs (Intel Xeon).", "the phases, bands and saddle relaxed again in r²SCAN, in our DFT code, with steps from PET-MAD (96 atoms): 1,993 s on 8 vCPUs (AMD EPYC).", "tighter r²SCAN relaxations of the phases in our DFT code (96 atoms): 305 s on 8 vCPUs (Intel Xeon).", "r²SCAN single points in our DFT code, with a search for lower electronic states (96 atoms): 810 s on 8 vCPUs (Intel Xeon).", "the phases, bands and saddle relaxed again in PBEsol, in our DFT code, with steps from PET-MAD (96 atoms): 1,279 s on 8 vCPUs (Intel Xeon).", "tighter PBEsol relaxations of the phases in our DFT code (96 atoms): 1,319 s on 8 vCPUs (Intel Xeon).", "PBEsol single points in our DFT code, with a search for lower electronic states (96 atoms): 430 s on 8 vCPUs (Intel Xeon).", "the phases, bands and saddle relaxed again in LDA, in our DFT code, with steps from PET-MAD (96 atoms): 3,886 s on 8 vCPUs (Intel Xeon).", "tighter LDA relaxations of the phases in our DFT code (96 atoms): 154 s on 8 vCPUs (AMD EPYC).", "LDA single points in our DFT code, with a search for lower electronic states (96 atoms): 178 s on 8 vCPUs (Intel Xeon).", "HSE06 single points in our DFT code, with a search for lower electronic states (96 atoms): 2,625 s on 16 vCPUs (AMD EPYC).", "r²SCAN+rVV10 single points in our DFT code, with a search for lower electronic states and Berry phases (96 atoms): 2,803 s on 8 vCPUs (Intel Xeon).", "r²SCAN single points in our DFT code, with a search for lower electronic states and Berry phases (96 atoms): 1,883 s on 8 vCPUs (AMD EPYC).", "PBEsol single points in our DFT code, with a search for lower electronic states and Berry phases (96 atoms): 1,103 s on 8 vCPUs (Intel Xeon).", "LDA single points in our DFT code, with a search for lower electronic states and Berry phases (96 atoms): 585 s on 8 vCPUs (Intel Xeon).", "r²SCAN+rVV10 single points in our DFT code, with a search for lower electronic states, 3 runs (96 atoms): 300 to 342 s each on 8 vCPUs (AMD EPYC, Intel Xeon).", "HSE06 single points in our DFT code, with a search for lower electronic states, 2 runs (96 atoms): 19 to 95 s each on one H100."]}